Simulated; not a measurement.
{"formula": "Ta2Pd6Pt", "space_group": "C2/m", "property": "orbital make-up of the electronic states", "method": {"name": "r²SCAN, with Löwdin's projections of the states", "program": "our DFT code", "known_error": "In our tests on 61 crystals, our DFT code and VASP agreed within 0.05 eV on a centre and 1 point on a share nine times in ten, but another choice of orbitals often changes a share by 10 to 60% of itself, and typically moves a centre by 0.1 eV, or by 0.3 for an early metal's d and 0.7 for a metal's p."}, "notes": ["Our DFT code projects the states on free atoms' orbitals, made orthogonal by Löwdin's method, and our own script averages over energy, so counts and shares are approximate.", "A shell's centre is the mean energy of the middle 80% of its filled states, over all its element's atoms, and its marks are the means around their 10% and 90% points. Its count includes its share of the bonds, so a formally empty shell has one too.", "Energies are from the Fermi level, and states are counted down to −12 eV, or −17 for Ta 5d. A shell may have gaps between its marks, so its centre is a mean and needn't be a level. Weight in a distant band can pull a mark far out, and the centre too.", "Densities of states are of both spins, and are converged to about 5%, except beside narrow peaks and in dips. Those at the Fermi level are averaged over about 0.1 eV, so beside a steep edge they take in its tail.", "The rest of the states lies in shells that aren't named, such as most elements' outer s, or in no orbital, as between the atoms. Most metals' empty p shells aren't projected on, so their neighbours' counts and shares take in part of that weight.", "These states are calculated without spin–orbit coupling, which would split Pt 5d and Ta 5d."], "values": {"filled_shells": {"Ta 5d": {"electrons_per_atom": 3.7, "centre_eV": -3.38, "lower_mark_eV": -5.9, "upper_mark_eV": -0.5}, "Pd 4d": {"electrons_per_atom": 9.2, "centre_eV": -3.37, "lower_mark_eV": -5.4, "upper_mark_eV": -1.4}, "Pt 5d": {"electrons_per_atom": 8.9, "centre_eV": -4.13, "lower_mark_eV": -6.0, "upper_mark_eV": -1.5}}, "states_at_the_fermi_level_per_eV_per_atom": 0.48, "mean_states_per_eV_per_atom_in_ranges_from_the_fermi_level": {"−1.5 to 0 eV": 0.7, "−0.3 to 0 eV": 0.49, "0 to 0.3 eV": 0.49, "0 to 1.5 eV": 0.59}, "shares_at_the_fermi_level_percent": {"Ta 5d": 37, "Pd 4d": 36, "Pt 5d": 6, "the rest": 20}, "states_at_the_fermi_level_per_eV_per_atom_of_its_element": {"Ta 5d": 0.81, "Pd 4d": 0.26, "Pt 5d": 0.27}}, "structure": {"cell": {"a": 11.931, "b": 3.869, "c": 6.319, "beta": 108.59}, "sites": [["Ta", "4i", 0.4399, 0, 0.6774], ["Pd", "4i", 0.104, 0, 0.663], ["Pd", "4i", 0.2205, 0, 0.3375], ["Pd", "4i", 0.3353, 0, 0.9988], ["Pt", "2a", 0, 0, 0]], "relaxed_in": "r²SCAN", "starting_structure": "a calculated one from the Alexandria database"}, "ground_state": {"method": "r²SCAN", "program": "our DFT code", "energy_above_hull_meV_per_atom": 64, "magnetic_order": "none"}, "notes_on_the_results": {"notes": ["Within 1.5 eV of the Fermi level the density of states, per eV and atom and averaged over about 0.1 eV, is highest (1.14) at the lower end of that range. Within 1.5 eV of the Fermi level it is lowest (0.40) at +1.25 eV."]}, "run_times": {"this_property": ["Our DFT code, r²SCAN single point with density of states (9 atoms, 600 k-points, 3,564-point k-mesh for the density of states): 99 s on 16 vCPUs (Intel Xeon)."]}}